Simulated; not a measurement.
{"formula": "VMnRu2", "space_group": "P4/mmm", "property": "Mössbauer parameters", "of": {"nucleus": "99Ru"}, "method": {"name": "r²SCAN", "program": "dft", "known_error": "In our tests its isomer shifts missed 11 measured ones by 0.06 mm/s on average, of a range of 1.9."}, "notes": ["The parameters are for atoms at rest. Velocities are for the γ ray of 89.4 keV. The coupling is eQVzz, for the excited level's tabulated quadrupole moment Q of +231 mb (Stone, IAEA, INDC(NDS)-0833, 2021).", "The hyperfine field rests on the calculated magnetic order, leaves out its orbital and dipolar parts, which can be as large, and isn't given as a value. In our tests on two oxides, with parallel spins, it was 0.9 and 2.9 times the measured one.", "The isomer shift is against Ru metal, from the density at the nucleus by a straight line that is fitted to the measured shifts of 11 sites. Four of those are complex ions, which we calculated in salts of our own choice. We haven't compared this nucleus's calculated couplings with measured ones.", "The gradients are those of the magnetic state, whose order, uneven filling of the orbitals or slight distortion can give a site a gradient or an asymmetry that the structure's symmetry forbids.", "The remaining notes are on the crystal's structure and ground state.", "A non-collinear magnetic order, of which none was calculated, may be lower.", "r²SCAN can give a metal moments that are too large, or that the real one lacks, and can choose the wrong order."], "caution": "The crystal's structure or ground state is in some doubt; see the notes after the results.", "structure": {"cell": {"a": 3.003, "c": 6.016}, "sites": [["V", "1a", 0, 0, 0], ["Mn", "1b", 0, 0, 0.5], ["Ru", "2h", 0.5, 0.5, 0.2376]], "relaxed_in": "r²SCAN", "starting_structure": "a calculated one from the Open Quantum Materials Database"}, "values": {"sites": {"Ru": {"isomer_shift_mm_per_s": -0.04, "quadrupole_coupling_mm_per_s": -0.18, "Vzz_1e21_V_per_m2": -2.31, "asymmetry": 0.42, "Vzz_axis": "at 46° to its shortest bond (to V)", "contact_hyperfine_field_T": null}}}, "ground_state": {"method": "r²SCAN", "program": "dft", "energy_above_hull_meV_per_atom": 0, "magnetic_order": "antiferromagnetic"}, "notes_on_the_results": {"notes": ["At Ru the calculation gives a contact hyperfine field of size 5.2 T.", "By Löwdin's projections, Ru's d orbitals hold 7.44 electrons, and dxy + dx²−y² − (dxz + dyz)/2 − dz² is −0.04, with z along the axis of Vzz. These counts move charge from anions to cations, so they compare only between sites with like neighbours, and to about 0.03 electron. A positive imbalance makes Vzz more positive, but uneven p orbitals, which aren't counted, often outweigh it.", "The remaining notes are on the crystal's structure and ground state.", "In its magnetic order, a distortion shifts atoms by up to 0.01 Å, which is averaged out in the structure that is given."]}, "run_times": {"this_property": ["r²SCAN single point with electric field gradients, 2 runs (16 atoms, spin-polarised): 31 s (384 k-points) and 73 s (864 k-points) on 16 vCPUs (Intel Xeon).", "r²SCAN single point (16 atoms, 1,024 k-points, spin-polarised): 98 s on 16 vCPUs (Intel Xeon).", "Together these used 54 vCPU-minutes."]}}